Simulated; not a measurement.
{"formula": "C6H9NO3", "space_group": "Pca2_1", "property": "relaxed structure and formation energy", "method": {"name": "r²SCAN+rVV10", "program": "dft", "known_error": "On molecular and organic crystals with hydrogen in our tests, none with a Hubbard U, it put 14 formation energies 0.1 eV per atom below their measured enthalpies, and made volumes 5% too small, on average. Its competing phases and elements may have used any of our builds. Put on one zero, their energies agreed within 0.13 meV per atom in nine of ten, but about one magnetic run in fifty ended in another state."}, "notes": ["The hull is built from a list of measured and predicted phases of these elements, in the same method. Most of those were relaxed by a learned potential and then loosely by DFT, which in a few left the potential's cell as it was.", "The formation energy leaves out zero-point energy, which matters with so much hydrogen, and in our tests those of compounds rich in N–H bonds lay 0.06 to 0.19 eV per atom below their measured enthalpies.", "The cohesive energy is relative to free atoms, and not to free molecules.", "An organic compound can lie far above the hull and still keep, since its bonds change only over high barriers.", "The groups are judged by their atoms' distances, and leave out bonds to metals.", "A label such as C1 counts that element's sites, in the structure's order.", "The formation energy is relative to graphite, H₂ molecules, O₂ molecules and N₂ molecules.", "In a crystal of molecules, the gap in r²SCAN+rVV10 was typically 35 to 45% narrower than by G₀W₀ in our tests."], "structure": {"cell": {"a": 8.628, "b": 9.992, "c": 7.579}, "sites": [["C", "4a", -0.0014, 0.1732, 0], ["C", "4a", 0.0041, 0.7969, 0.697], ["C", "4a", 0.0359, 0.3015, 0.8962], ["C", "4a", 0.0487, 0.2754, 0.7008], ["C", "4a", 0.1523, 0.8911, 0.4387], ["C", "4a", 0.1419, 0.5725, 0.2391], ["H", "4a", 0.027, 0.8882, 0.7717], ["H", "4a", 0.0957, 0.1057, 0.9721], ["H", "4a", 0.0957, 0.7255, 0.73], ["H", "4a", 0.1059, 0.244, 0.2423], ["H", "4a", 0.1376, 0.5589, 0.5083], ["H", "4a", 0.1459, 0.343, 0.943], ["H", "4a", 0.153, 0.9114, 0.2968], ["H", "4a", 0.169, 0.9863, 0.5062], ["H", "4a", 0.2512, 0.8268, 0.4685], ["O", "4a", 0.0604, 0.6469, 0.1144], ["O", "4a", 0.1311, 0.2002, 0.6225], ["O", "4a", 0.2471, 0.4989, 0.1935], ["N", "4a", 0.0859, 0.5984, 0.3986]], "relaxed_in": "r²SCAN+rVV10", "before_relaxation": {"source": "a measured one from the Crystallography Open Database", "space_group": "Pca2_1", "cell": {"a": 8.938, "b": 10.207, "c": 7.788}, "sites": [["C", "4a", 0.0005, 0.1788, 0], ["C", "4a", 0.0021, 0.7896, 0.6903], ["C", "4a", 0.0328, 0.303, 0.8959], ["C", "4a", 0.0456, 0.2779, 0.7055], ["C", "4a", 0.1427, 0.89, 0.4388], ["C", "4a", 0.1439, 0.5768, 0.2394], ["H", "4a", 0.016, 0.869, 0.7548], ["H", "4a", 0.078, 0.122, 0.9818], ["H", "4a", 0.083, 0.73, 0.714], ["H", "4a", 0.091, 0.25, 0.2228], ["H", "4a", 0.121, 0.57, 0.4778], ["H", "4a", 0.133, 0.349, 0.9428], ["H", "4a", 0.137, 0.906, 0.3088], ["H", "4a", 0.153, 0.978, 0.5008], ["H", "4a", 0.234, 0.832, 0.4658], ["O", "4a", 0.0597, 0.6481, 0.1195], ["O", "4a", 0.1274, 0.2059, 0.632], ["O", "4a", 0.244, 0.5063, 0.1939], ["N", "4a", 0.0898, 0.6027, 0.3944]]}}, "values": {"formation_energy_eV_per_atom": -0.445, "energy_above_hull_meV_per_atom": 141, "cohesive_energy_eV_per_atom": 4.69, "band_gap_eV": 5.05, "gap_is_direct": false, "least_direct_gap_eV": 5.08, "density_g_per_cm3": 1.46, "volume_Å3_per_atom": 8.6, "magnetic_order": "none", "covalent_groups_of_non_metals_per_formula_unit": {"C6H9NO3": 1}, "dimensions_of_bonding": 0, "is_polar": true, "nearest_neighbours_Å": {"H–N": 1.02, "C–H": 1.09, "C–O": 1.19}, "neighbours": {"C1": "1 H at 1.10 Å and 3 C (2 at 1.52 and 1 at 1.54 Å)", "C2 and C5": "3 H at 1.09 Å and 1 C at 1.52 Å", "C3": "1 H at 1.09 Å, 1 N at 1.45 Å and 2 C at 1.51 and 1.54 Å", "C4": "2 O at 1.19 and 1.38 Å and 1 C at 1.51 Å", "C6": "2 O at 1.22 and 1.39 Å and 1 N at 1.33 Å", "H1, H2, H3, H4, H6, H7, H8 and H9": "1 C at 1.09 to 1.10 Å", "H5": "1 N at 1.02 Å, facing 1 O at 1.82 Å (N–H···O 173°)", "O1": "2 C at 1.38 and 1.39 Å (109° apart)", "O2 and O3": "1 C at 1.19 to 1.22 Å", "N": "1 H at 1.02 Å and 2 C at 1.33 and 1.45 Å (C–N–C 113°)"}, "lowest_mixture_of_other_formulas": [{"formula": "NH3·H2O", "space_group": "Pbca", "share_of_atoms": 0.368, "formation_energy_eV_per_atom": -0.675}, {"formula": "H2O", "space_group": "R-3", "share_of_atoms": 0.316, "formation_energy_eV_per_atom": -1.067, "structure_is_from": "the Materials Project"}, {"formula": "C", "share_of_atoms": 0.316}], "energy_above_that_mixture_meV_per_atom": 141}, "measured": ["Measured at 293 K: a = 8.938 Å, b = 10.207 Å and c = 7.788 Å (Takenaka et al., Acta Crystallographica C, 1994; COD 2010248). The relaxed volume is 8.0% smaller. In the measured cell, the relaxed fractional coordinates put every atom but H within 0.10 Å of its measured place, and every H within 0.31 Å. A measured place of H is often rough, above all where it was found with X-rays, which hardly see H and put it too near the atom that it is bonded to."], "notes_on_the_results": {"notes": ["DFT reaches this structure both by itself and after a learned potential has taken the relaxation's first steps. No distortion of lower symmetry was looked for, except any that an order of spins or orbitals brings, so the crystal may be unstable against one.", "Its volume ends 8% smaller than in the measured structure from which it began. The calculation leaves out thermal and zero-point expansion.", "The strongest bonds, judged by their lengths, form separate C₆H₉O₃N groups, and the shortest contact between those is H–O at 1.82 Å. Between atoms other than H it is O–N at 2.84 Å.", "Another structure of this formula, a measured one (COD 4115151) in space group Pna2_1, made of separate C₆H₉O₃N molecules whose atoms are bonded differently, lies 35 meV per atom above the crystal.", "No moments survive from a start with parallel spins.", "The band gap is indirect, from the zone-boundary point k = (0, 0.5, 0) to Γ. The least direct gap lies at a point near k = (0, 0.39, 0). Here k is in the reciprocal axes of the conventional cell."]}, "run_times": {"relaxation_and_ground_state": ["The learned potential PET-MAD, first guess at the structure, which DFT may not use (76 atoms): 27 s on 4 vCPUs (AMD EPYC).", "r²SCAN+rVV10 single point, 2 runs (76 atoms, 3×3×3 k-mesh, spin-polarised): 27 to 42 s each on 16 vCPUs (Intel Xeon).", "r²SCAN+rVV10 relaxation, 4 runs (76 atoms): from 8 s (12 k-points, 3 steps) to 88 s (12 k-points, 12 steps) on 16 vCPUs, summing to 3.5 min.", "r²SCAN+rVV10 single point with band energies, 3 runs (76 atoms, 3×3×3 k-mesh): from 27 s (bands at 7 k-points) to 43 s (bands at 43 k-points) on 16 vCPUs (Intel Xeon), summing to 1.7 min.", "Together these used 1.7 vCPU-hours."]}}